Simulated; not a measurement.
{"formula": "HoPt3", "space_group": "Pm-3m", "property": "relaxed structure and ground state", "method": {"name": "optB88-vdW", "program": "VASP 6.6.1", "in_general": "The crystal is relaxed with density functional theory in VASP, a plane-wave PAW code, using optB88-vdW, a nonlocal van der Waals functional, with spin. DFT starts from a learned potential's guess (PET-MAD or PET-OMat) where that lies near the starting structure, and from the starting structure too where the guess goes far. A few collinear magnetic orders are tried wherever a moment survives, and the relaxation keeps the starting symmetry unless such an order lowers it. All this is at 0 K, for perfectly ordered crystals, without zero-point energy, spin–orbit coupling or a Hubbard U. VASP gives the energies, forces and stresses, and our own optimiser moves the atoms and the cell, with the stress corrected for the finite cutoff.", "caveats": ["Holding 4f in the core can leave false steps in formation energy against La and Lu, which keep it in the valence. We haven't measured them in optB88-vdW. A frozen 4f shell overstates the lanthanides' contraction. In our r²SCAN tests against measured cells, insulators' volumes were typically 2% too large with Pr or Nd and 1 to 2% too small with Dy to Tm, against 0.5% too large with Y, La or Lu.", "Our PAW files hold the 4f electrons of Ho in the core, as those of a trivalent ion, so its 4f moments and levels are left out unless a method treats that shell by name."]}, "notes": ["Ho is calculated as trivalent, with its 4f electrons held in the core, so their moment and levels are left out.", "Holding 4f in the core can leave false steps in formation energy against La and Lu, which keep it in the valence. We haven't measured them in optB88-vdW. A frozen 4f shell overstates the lanthanides' contraction. In our r²SCAN tests against measured cells, insulators' volumes were typically 2% too large with Pr or Nd and 1 to 2% too small with Dy to Tm, against 0.5% too large with Y, La or Lu."], "values": {"volume_Å3_per_atom": 17.36, "density_g_per_cm3": 17.94, "formation_energy_eV_per_atom": -1.102, "band_gap_eV": 0.0, "magnetic_order_without_4f_moments": "none"}, "structure": {"cell": {"a": 4.111}, "sites": [["Ho", "1a", 0, 0, 0], ["Pt", "3c", 0, 0.5, 0.5]], "relaxed_in": "optB88-vdW", "starting_structure": "a measured one from the Crystallography Open Database", "before_relaxation": {"space_group": "Pm-3m", "cell": {"a": 4.058}, "sites": [["Ho", "1a", 0, 0, 0], ["Pt", "3c", 0, 0.5, 0.5]]}}, "measured": ["Measured at an unlisted temperature: a = 4.058 Å (Moriarty et al., Acta Crystallographica 19, 285, 1965; COD 2310228). The relaxed volume is 4.0% larger."], "notes_on_the_results": {"notes": ["Relaxed HoPt₃: space group Pm-3m, 4 atoms in the primitive cell, 17.36 Å³ per atom, 17.94 g/cm³", "Neighbours: Ho has 12 Pt at 2.91 Å [cuboctahedron]. Pt has 4 Ho at 2.91 Å and 8 Pt at 2.91 Å [cuboctahedron].", "Formation energy: −1.102 eV per atom, from hcp Ho (space group P6_3/mmc) and fcc Pt (space group Fm-3m).", "Magnetism: no moments. No lower state came from starting with parallel or opposed spins. Ho's 4f moment is left out, since its 4f electrons are held in the core.", "Band gap (optB88-vdW): none, so it is a metal. The density of states at the Fermi level, averaged over about 0.1 eV, is 0.77 per eV per atom."]}, "run_times": {"this_calculation": ["VASP, optB88-vdW single point, 10 runs (light settings): from 17 s (4 atoms, 432 k-points) to 86 s (8 atoms, 216 k-points, spin-polarised) on 16 vCPUs, summing to 7.5 min.", "The learned potential PET-OMat, finite-difference Hessian to precondition DFT's relaxation, 2 runs (4 atoms): 8 to 9 s each on 4 vCPUs (AMD EPYC).", "VASP, optB88-vdW relaxation, 2 runs (4 atoms, 3 steps): 57 s (7×7×7 k-mesh) and 87 s (1,458 k-points) on 16 vCPUs.", "VASP, optB88-vdW single point with band energies (4 atoms, 686 k-points, bands at 78 k-points): 28 s on 16 vCPUs (AMD EPYC).", "Together these used 2.8 vCPU-hours."]}}